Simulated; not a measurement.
{"formula": "Sr3Sn4", "space_group": "Immm", "property": "relaxed structure and formation energy", "method": {"name": "r²SCAN", "program": "dft", "known_error": "On alloys and other crystals with few anions or none in our tests, it missed measured formation enthalpies by 0.05 eV per atom and volumes by 1.5% on average. Its competing phases and elements may have used any of our builds. Put on one zero, their energies agreed within 0.13 meV per atom in nine of ten, but about one magnetic run in fifty ended in another state."}, "notes": ["The values with spin–orbit coupling rest on a further run, with no atom moved. All the others leave it out.", "The hull is built from a list of measured and predicted phases of these elements, in the same method. Most of those were relaxed by a learned potential and then loosely by DFT, which in a few left the potential's cell as it was.", "The states at the Fermi level are averaged over about 0.1 eV.", "A label such as Sr1 counts that element's sites, in the structure's order.", "The formation energy is relative to fcc Sr (ferromagnetic in r²SCAN, unlike the real metal; the moments lower that metal by about 8 meV per Sr atom) and grey Sn.", "r²SCAN puts grey tin, the reference for Sn, about 0.1 eV per atom too far below white tin, the metal (against the real difference in Mehl et al., arXiv:2010.07168). So a metal's formation energy can be about 0.1 eV too high for each Sn atom, as our fit to measured intermetallics also finds, with a wide scatter. That changes its energy above the hull only where elemental Sn is a competing phase."], "structure": {"cell": {"a": 4.546, "b": 5.037, "c": 21.034}, "sites": [["Sr", "2a", 0, 0, 0], ["Sr", "4j", 0.5, 0, 0.182], ["Sn", "4i", 0, 0, 0.4304], ["Sn", "4j", 0.5, 0, 0.3447]], "relaxed_in": "r²SCAN", "before_relaxation": {"source": "a guess, made by putting other elements into a known structure and scaling its cell", "space_group": "Immm", "cell": {"a": 4.438, "b": 5.284, "c": 20.547}, "sites": [["Sr", "2a", 0, 0, 0], ["Sr", "4j", 0.5, 0, 0.1834], ["Sn", "4i", 0, 0, 0.4349], ["Sn", "4j", 0.5, 0, 0.3623]]}}, "values": {"formation_energy_eV_per_atom": -0.649, "energy_above_hull_meV_per_atom": 64, "cohesive_energy_eV_per_atom": 3.28, "band_gap_eV": 0.0, "states_at_fermi_level_per_eV_per_atom": 0.42, "unenhanced_sommerfeld_coefficient_mJ_per_K2_per_mol_of_atoms": 0.99, "density_g_per_cm3": 5.09, "volume_Å3_per_atom": 34.41, "magnetic_order": "none", "formation_energy_with_spin_orbit_eV_per_atom": -0.651, "band_gap_with_spin_orbit_eV": 0.0, "states_at_fermi_level_with_spin_orbit_per_eV_per_atom": 0.42, "dimensions_of_bonding": 3, "is_polar": false, "nearest_neighbours_Å": {"Sn–Sn": 2.9, "Sr–Sn": 3.42}, "neighbours": {"Sr1": "12 Sn (8 at 3.69 and 4 at 4.12 Å)", "Sr2": "7 Sn (1 at 3.42, 4 at 3.44 and 2 at 3.46 Å)", "Sn1": "3 Sn (2 at 2.90 and 1 at 2.93 Å) and 6 Sr (2 at 3.46 and 4 at 3.69 Å)", "Sn2": "2 Sn at 2.90 Å (103° apart) and 7 Sr (1 at 3.42, 4 at 3.44 and 2 at 4.12 Å)"}, "lowest_mixture_of_other_formulas": [{"formula": "SrSn", "space_group": "Cmcm", "share_of_atoms": 0.571, "formation_energy_eV_per_atom": -0.795, "structure_is_from": "the Materials Project"}, {"formula": "SrSn2", "space_group": "P6_3mc", "share_of_atoms": 0.429, "formation_energy_eV_per_atom": -0.604, "structure_is_by_analogy": true}], "energy_above_that_mixture_meV_per_atom": 64}, "notes_on_the_results": {"notes": ["DFT reaches this structure both by itself and after a learned potential has taken the relaxation's first steps. No distortion of lower symmetry was looked for, except any that an order of spins or orbitals brings, so the crystal may be unstable against one.", "Another structure of this formula, one from Alexandria in space group Cmcm, lies 7 meV per atom below the crystal. That structure has a formation energy of −0.656 eV per atom and 33.4 Å³ per atom, and is listed with 14 atoms in its primitive cell. On its own mesh of k-points, that structure's gap is zero in r²SCAN.", "No moments survive from a start with parallel spins."]}, "run_times": {"relaxation_and_ground_state": ["The learned potential PET-MAD, first guess at the structure, which DFT may not use (7 atoms): 12 s on 4 vCPUs (AMD EPYC).", "r²SCAN single point, 5 runs (7 atoms): from 6 s (128 k-points, light settings) to 30 s (384 k-points) on 4 vCPUs (Intel Xeon), summing to 1.9 min.", "r²SCAN relaxation (7 atoms, 160 k-points, 4 steps): 9 s on 16 vCPUs (Intel Xeon).", "r²SCAN relaxation (7 atoms, 64 k-points, 5 steps): 20 s on 4 vCPUs (Intel Xeon).", "r²SCAN single point with band energies (7 atoms, 200 k-points, bands at 220 k-points): 18 s on 16 vCPUs (AMD EPYC).", "r²SCAN single point with density of states (7 atoms, 144 k-points, 1,152-point k-mesh for the density of states): 8 s on 16 vCPUs (Intel Xeon).", "r²SCAN+SOC single point with density of states (7 atoms, 144 k-points, 1,152-point k-mesh for the density of states): 51 s on 16 vCPUs (AMD EPYC).", "Together these used 33 vCPU-minutes."]}}